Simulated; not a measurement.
{"formula": "Tl3TeCl7", "space_group": "Cm", "property": "effective masses", "method": {"name": "r²SCAN+rVV10 without spin–orbit coupling or phonons, as the bare bands' conductivity masses, averaged over each edge's carriers at 300 K", "program": "The DFT code and BoltzTraP2 26.3.1", "known_error": "In our tests against HSE06 with spin–orbit coupling, r²SCAN's mean masses were 8% off for the electrons of 12 semiconductors and 13% off for the holes of nine, which were mostly too light."}, "notes": ["The layers lie in the ab plane.", "A carrier's mass is the harmonic mean over directions.", "The distance to the next band is the least at one k-point, among the states within 0.1 eV of the edge.", "Spin–orbit coupling on its heavy atoms can change the masses markedly.", "Coordinates of k are in the reciprocal axes of the conventional cell.", "The remaining notes are on the crystal's structure and ground state.", "Without spin–orbit coupling, the gap in r²SCAN+rVV10 of a halide of Tl or Pb is typically about 10% too narrow.", "With spin–orbit coupling a gap in r²SCAN+rVV10 is usually too narrow, so it needn't be nearer the real one than the gap without."], "caution": "Some of these results are doubtful; see the notes after them.", "structure": {"cell": {"a": 11.014, "b": 9.215, "c": 8.386, "beta": 123.94}, "sites": [["Tl", "2a", 0, 0, 0], ["Tl", "4b", 0.0078, 0.2908, 0.5497], ["Te", "2a", 0.5037, 0, 0.0417], ["Cl", "2a", 0.326, 0, 0.1433], ["Cl", "2a", 0.6898, 0, 0.949], ["Cl", "2a", 0.9891, 0, 0.6416], ["Cl", "4b", 0.1475, 0.297, 0.2825], ["Cl", "4b", 0.3512, 0.1929, 0.7832]], "relaxed_in": "r²SCAN+rVV10", "starting_structure": "a calculated one from the Alexandria database"}, "values": {"electron_mass_mₑ": 0.5, "electron_masses_by_direction_mₑ": {"at 4° from a": 0.23, "along b": 0.91, "at 4° from the normal to the ab plane": 2.0}, "electron_mass_within_layers_mₑ": 0.37, "electron_density_of_states_mass_mₑ": 0.72, "effective_density_of_conduction_states_at_300_K_per_cm3": 1.5e+19, "conduction_bottom_at": "Γ", "distance_to_the_next_conduction_band_eV": 0.59, "hole_mass_mₑ": 1.4, "hole_masses_by_direction_mₑ": {"at 2° from a": 0.76, "along b": 1.6, "at 2° from the normal to the ab plane": 4.2}, "hole_mass_within_layers_mₑ": 1.0, "hole_density_of_states_mass_mₑ": 3.8, "effective_density_of_valence_states_at_300_K_per_cm3": 1.9e+20, "valence_top_at": "Γ", "distance_to_the_next_valence_band_eV": 0.01}, "ground_state": {"method": "r²SCAN+rVV10", "program": "dft", "energy_above_hull_meV_per_atom": 65, "magnetic_order": "none"}, "notes_on_the_results": {"notes": ["With spin–orbit coupling the valence top is at the zone-boundary point k = (0, 1, 0), so the holes' masses may differ from these.", "The remaining notes are on the crystal's structure and ground state.", "The crystal's relaxation moved far from the starting structure."]}, "run_times": {"this_property": ["r²SCAN+rVV10 single point with band energies, 6 runs (11 atoms, 36 k-points): from 12 s (bands at 48 k-points) to 38 s (bands at 320 k-points) on 16 vCPUs (Intel Xeon), summing to 2.7 min.", "BoltzTraP2, band interpolation and Boltzmann transport (11 atoms, 5 bands, 819 irreducible k-points): 29 s on 4 vCPUs (AMD EPYC).", "Together these used 45 vCPU-minutes."]}}